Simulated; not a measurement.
{"material": "monolayer SnSe₂ on 1T-TaS₂", "family": "contacts to monolayer semiconductors", "design": {"channel": "SnSe2", "contact": "1T-TaS2", "face": null}, "system": "monolayer SnSe₂ on 1T-TaS₂", "channel": "SnSe₂", "contact": "1T-TaS₂", "contact_structure": "1T", "contact_face": "(0001)", "method": "One unstrained sheet on a slab of the contact, relaxed in r²SCAN+rVV10 by our DFT code, with 0.1 eV of Gaussian smearing, from a structure that the learned potential PET-MAD had chosen and relaxed. The Fermi level and the electrostatic potential are from r²SCAN+rVV10 single points in our DFT code. The work of separation is from r²SCAN+rVV10 single points on the whole and its two parts, in our DFT code. The free sheet's HSE06 band edges, from our DFT code, with corrections for spin–orbit coupling and the k-mesh from r²SCAN+rVV10 in VASP 6.6.1 (our patched build), are placed by the electrostatic potential at the sheet's innermost atoms. The values are the cells' weighted mean. The contact's top face has distorted and its underside hasn't, so the change in the vacuum level is counted from that top face, with the sheet removed and the contact's atoms left in place. That face's work function is from a single point on each bare slab, in r²SCAN+rVV10 in our DFT code, and wasn't checked against experiment.", "check_against_measurements": {"summary": "Against published spectra of 18 monolayers on clean conductors (such as those of Bruix et al.), hole barriers were 0.20 eV off (root mean square, and 0.64 at worst), and the change from one channel to another 0.13 eV off, while three monolayer transistors' electron barriers (Xing et al. and Liu et al.) were 0.16 to 0.63 eV under the calculated ones. The change from one contact to another is much less sure: in those spectra it was 0.23 eV off, no better than predicting no change (0.20), and in devices, mostly of thicker flakes that were calculated as one sheet, it was 0.34 eV off against 0.42, a gain that rests on one laboratory's series, with only 5 of 14 large calculated changes measured at half their size or more. One more measured contact gave no result, as its relaxation didn't settle. A later comparison, with one spectrum each of MoSSe, WSSe, PtTe₂, phosphorene, arsenene and PbI₂ (such as that of Sakano et al.), was worse: their hole barriers were 0.38 eV off (0.73 for phosphorene), and a change of channel 0.41 eV, against 0.73 for predicting none. Beyond those, only the dichalcogenides of Mo and W, PtSe₂, InSe and GaSe were compared. The other properties, the metallic compounds and most of the other contacts weren't.", "properties": {"electron barrier": {"bar": "missed, with an error of 0.23 eV in a change of contact in spectra, against 0.20 for predicting no change, though it met the bar in devices and, over all the spectra, for a change of channel", "least_change_taken_as_resolved": "0.45 eV"}, "hole barrier": {"bar": "missed, with an error of 0.23 eV in a change of contact in spectra, against 0.20 for predicting no change, though it met the bar in devices and, over all the spectra, for a change of channel", "least_change_taken_as_resolved": "0.45 eV"}}, "failed": {"a barrier's change between two contacts, against spectra": "an error in a change of 0.23 eV, against a bar of 0.40 and 0.20 for predicting no change, though it beat that against devices"}}, "limits": "This is an ideal, clean and static contact to an undoped sheet, unlike a metal that is evaporated straight onto one. The free sheet's edges are moved rigidly, which leaves out the contact's screening of the gap and the mixing of their states. Barriers read from transistors can be far lower. Only pure Fe, Co and Ni have spin, and no charge density wave is looked for, though a contact's free top layer can relax into one. The sheet can shift one thin slab's work function by up to about 0.3 eV.", "definitions": "The electron barrier is the sheet's conduction edge less the Fermi level, and the hole barrier the Fermi level less its valence edge. The spacing is between the two facing planes of atoms. The work of separation parts the two without letting either relax.", "free_sheet": {"structure": "1T", "lattice_A": [3.816, 3.816], "ionisation_energy_eV": 6.482, "electron_affinity_eV": 5.047}, "values": {"electron_barrier_eV": 0.289, "hole_barrier_eV": 1.146, "work_function_of_slab_underside_eV": 5.175, "work_function_of_bare_top_face_eV": 5.338, "vacuum_level_change_on_adding_sheet_eV": -0.004, "rigid_work_of_separation_J_per_m2": 0.262, "spacing_between_outer_planes_A": 3.288}, "cells": [{"contact_thickness": "2 layers", "contact_strains": [-0.0, -0.0], "area_A2": 88.29, "weight": 1, "values": {"electron_barrier_eV": 0.289, "hole_barrier_eV": 1.146, "work_function_of_slab_underside_eV": 5.175, "work_function_of_bare_top_face_eV": 5.338, "vacuum_level_change_on_adding_sheet_eV": -0.004, "rigid_work_of_separation_J_per_m2": 0.262, "spacing_between_outer_planes_A": 3.288}, "largest_force_eV_per_A": 0.035, "structure_from_learned_potential": {"cell_A": [[-1.908, 9.915, 0.0], [-7.632, -6.61, 0.0], [0.0, 0.0, 29.733]], "symbols": ["Sn", "Se", "Se", "Sn", "Se", "Se", "Sn", "Se", "Se", "Sn", "Se", "Se", "Sn", "Se", "Se", "Sn", "Se", "Se", "Sn", "Se", "Se", "S", "S", "S", "S", "S", "S", "S", "S", "S", "Ta", "Ta", "Ta", "Ta", "Ta", "Ta", "Ta", "Ta", "Ta", "S", "S", "S", "S", "S", "S", "S", "S", "S", "S", "S", "S", "S", "S", "S", "S", "S", "S", "Ta", "Ta", "Ta", "Ta", "Ta", "Ta", "Ta", "Ta", "Ta", "S", "S", "S", "S", "S", "S", "S", "S", "S"], "positions_A": [[-15.108, 0.094, 21.158], [-15.109, 2.3, 22.727], [-13.209, 1.19, 19.573], [-17.015, 3.401, 21.152], [-17.017, 5.597, 22.732], [-15.101, 4.502, 19.568], [-13.2, 3.4, 21.146], [-13.197, 5.599, 22.729], [-11.284, 4.507, 19.568], [-15.107, 6.702, 21.162], [-15.111, 8.906, 22.733], [-13.199, 7.812, 19.583], [-9.384, 3.4, 21.16], [-9.383, 5.605, 22.732], [-7.477, 4.494, 19.577], [-11.288, 6.706, 21.156], [-11.291, 8.911, 22.731], [-9.386, 7.814, 19.572], [-13.2, 10.011, 21.16], [-13.208, 12.216, 22.729], [-11.297, 11.122, 19.573], [-1.26, 6.629, 16.207], [-3.815, 4.418, 16.134], [-0.626, 3.304, 16.211], [-6.379, 2.217, 16.211], [-3.178, 1.101, 16.205], [-0.001, 0.012, 16.309], [-5.72, -1.091, 16.329], [-4.436, 7.732, 16.197], [-7.005, 5.523, 16.208], [-1.807, 4.798, 14.707], [-4.499, 2.491, 14.711], [-1.21, 1.41, 14.703], [-6.921, 0.294, 14.716], [-3.927, -0.75, 14.714], [-2.499, 8.176, 14.697], [-6.323, -2.823, 14.713], [-5.158, 5.954, 14.705], [-7.73, 3.675, 14.701], [-7.622, -1.457, 13.139], [-2.533, 2.935, 13.241], [-6.987, -4.735, 13.196], [-5.082, 0.738, 13.14], [-1.928, -0.364, 13.201], [-8.238, 1.826, 13.199], [-4.45, -2.557, 13.135], [-3.168, 6.265, 13.239], [-5.739, 4.046, 13.234], [-1.272, 6.61, 10.03], [-3.816, 4.407, 10.03], [-0.636, 3.305, 10.03], [-6.36, 2.203, 10.03], [-3.18, 1.102, 10.03], [0.0, 0.0, 10.03], [-5.724, -1.102, 10.03], [-4.452, 7.712, 10.03], [-6.996, 5.508, 10.03], [-1.908, 4.774, 8.52], [-4.452, 2.57, 8.52], [-1.272, 1.469, 8.52], [-6.996, 0.367, 8.52], [-3.816, -0.734, 8.52], [-2.544, 8.079, 8.52], [-6.36, -2.938, 8.52], [-5.088, 5.875, 8.52], [-7.632, 3.672, 8.52], [-7.632, -1.469, 7.0], [-2.544, 2.938, 7.0], [-6.996, -4.774, 7.0], [-5.088, 0.734, 7.0], [-1.908, -0.367, 7.0], [-8.268, 1.836, 7.0], [-4.452, -2.57, 7.0], [-3.18, 6.243, 7.0], [-5.724, 4.039, 7.0]]}, "structure_after_dft": {"cell_A": [[-1.908, 9.915, 0.0], [-7.632, -6.61, 0.0], [0.0, 0.0, 29.733]], "symbols": ["Sn", "Se", "Se", "Sn", "Se", "Se", "Sn", "Se", "Se", "Sn", "Se", "Se", "Sn", "Se", "Se", "Sn", "Se", "Se", "Sn", "Se", "Se", "S", "S", "S", "S", "S", "S", "S", "S", "S", "Ta", "Ta", "Ta", "Ta", "Ta", "Ta", "Ta", "Ta", "Ta", "S", "S", "S", "S", "S", "S", "S", "S", "S", "S", "S", "S", "S", "S", "S", "S", "S", "S", "Ta", "Ta", "Ta", "Ta", "Ta", "Ta", "Ta", "Ta", "Ta", "S", "S", "S", "S", "S", "S", "S", "S", "S"], "positions_A": [[-15.143, 0.09, 21.027], [-15.141, 2.295, 22.604], [-13.244, 1.182, 19.444], [-17.05, 3.397, 21.024], [-17.048, 5.588, 22.612], [-15.134, 4.495, 19.44], [-13.237, 3.396, 21.019], [-13.232, 5.594, 22.607], [-11.317, 4.499, 19.446], [-15.142, 6.696, 21.037], [-15.146, 8.904, 22.608], [-13.236, 7.804, 19.462], [-9.422, 3.394, 21.04], [-9.415, 5.605, 22.61], [-7.52, 4.477, 19.46], [-11.325, 6.7, 21.03], [-11.323, 8.906, 22.606], [-9.42, 7.813, 19.445], [-13.235, 10.005, 21.032], [-13.245, 12.209, 22.608], [-11.335, 11.118, 19.449], [-1.26, 6.599, 16.152], [-3.796, 4.437, 16.038], [-0.615, 3.302, 16.257], [-6.395, 2.204, 16.088], [-3.156, 1.077, 16.089], [0.012, 0.004, 16.157], [-5.72, -1.118, 16.296], [-4.431, 7.713, 16.132], [-6.993, 5.541, 16.247], [-1.714, 4.718, 14.634], [-4.465, 2.544, 14.691], [-1.128, 1.585, 14.643], [-6.94, 0.178, 14.659], [-3.965, -0.846, 14.661], [-2.505, 8.084, 14.588], [-6.353, -2.908, 14.656], [-5.246, 5.943, 14.632], [-7.658, 3.859, 14.647], [-7.602, -1.478, 13.029], [-2.535, 2.934, 13.142], [-6.979, -4.741, 13.048], [-5.081, 0.727, 13.129], [-1.922, -0.344, 13.217], [-8.209, 1.846, 13.206], [-4.467, -2.564, 13.038], [-3.172, 6.219, 13.197], [-5.72, 4.044, 13.136], [-1.272, 6.61, 10.201], [-3.816, 4.407, 10.201], [-0.636, 3.305, 10.201], [-6.36, 2.203, 10.201], [-3.18, 1.102, 10.201], [0.0, 0.0, 10.201], [-5.724, -1.102, 10.201], [-4.452, 7.712, 10.201], [-6.996, 5.508, 10.201], [-1.908, 4.774, 8.682], [-4.452, 2.57, 8.682], [-1.272, 1.469, 8.682], [-6.996, 0.367, 8.682], [-3.816, -0.734, 8.682], [-2.544, 8.079, 8.682], [-6.36, -2.938, 8.682], [-5.088, 5.875, 8.682], [-7.632, 3.672, 8.682], [-7.632, -1.469, 7.16], [-2.544, 2.938, 7.16], [-6.996, -4.774, 7.16], [-5.088, 0.734, 7.16], [-1.908, -0.367, 7.16], [-8.268, 1.836, 7.16], [-4.452, -2.57, 7.16], [-3.18, 6.243, 7.16], [-5.724, 4.039, 7.16]]}}], "notes_on_the_results": {"notes": ["the contact's top layer has distorted, by up to 0.20 Å, as in a charge density wave that fits this cell or by the sheet's pull, while the slab's bottom was held flat, so the barriers include any change that this makes in the contact", "in the slab's own method the sheet's conduction edge lies at +0.10 eV from the Fermi level, so with 0.1 eV of smearing electrons enter that band and hold the Fermi level there; the electron barrier uses HSE06's edge with its spin–orbit shift, which lies at +0.19 eV from that one"]}, "run_times": ["starting structure from the learned potential PET-MAD (75 atoms): 47 s on 16 vCPUs (AMD EPYC).", "r²SCAN+rVV10 relaxation in our DFT code (75 atoms): 1,113 s on 16 vCPUs (AMD EPYC).", "r²SCAN+rVV10 single point in our DFT code (75 atoms): 128 s on 60 vCPUs (Intel Xeon).", "r²SCAN+rVV10 single points on the whole and its two parts in our DFT code (75 atoms): 210 s on 16 vCPUs (Intel Xeon).", "single point in r²SCAN+rVV10, in our DFT code (54 atoms): 90 s on 16 vCPUs (AMD EPYC)."]}